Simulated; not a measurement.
{"material": "amorphous SiO₂/largely crystalline HfO₂ with an oxide layer of 75% Ti and 25% Ga", "family": "dipole layers between amorphous silica and largely crystalline hafnia", "design": {"dopant": "Ga", "codopant": "Ti", "share": 75}, "added_cations_1e14_per_cm2": {"Ga": 1.81, "Ti": 5.44}, "method": "Learned potentials made this structure. NEP89 quenched the two films, and PET-MAD relaxed them, and then, with every mass set to 25 u, melted the middle of the stack at 5000 K, held it at 3200 K for 4.5 ps, cooled it to 1400 K in 9 ps and then to 100 K, and relaxed it. r²SCAN at 500 eV (PAW, Γ point, dipole correction) then relaxed it for up to 12 steps, towards 0.12 eV/Å. Atoms tagged 0 stayed where the potentials put them, and those tagged 2 moved as one body. The undoped stacks' and crystalline oxides' values were calculated beforehand in the DFT code, with the same PAW files. A threshold shift is the vacuum step of a blank, which is the same stack with a layer of HfO₂, less this stack's.", "check_against_measurements": "This method missed its check: for six elements, differences between mean shifts were 0.32 V off, where 0.25 was allowed and predicting no change gives 0.44. That supports a large change's direction, and not its size. The other quantities are unchecked. No measured shift was compared for Ga. Measured with Ti alone, in other stacks: about +0.25 V for 1 nm of its oxide (Maeng et al., Applied Physics Letters 96, 082905, 2010).", "limits": "There is no silicon channel, gate metal or fixed charge, and the layer was put at the interface by hand. The potentials have no explicit long-range electrostatics. PET-MAD's energies favour large dipoles more than r²SCAN's do, so it probably exaggerates differences between layers. The slab's free faces can set its gap. The melt's height is fixed by an assumed volume for each oxide, which the added thickness mostly repeats.", "note": "This is one small glass. Its step scatters from glass to glass by 0.6 to 1.2 V, depending on the layer, so only the mean of many is a prediction. A state's shares are as the DFT code divides it among the atoms, and another division would give other shares.", "zero_of_the_shifts": "The blank only adds HfO₂ to HfO₂, which should shift nothing, yet its vacuum step lies 0.26 ± 0.05 V from that of the stack with no layer, for an unknown cause. So the zero of these shifts is unsure by about that much, and those from the blank were mostly more negative than the measured ones.", "threshold_shift_of_all_cells_V": {"mean": 0.003, "standard_error": 0.065, "cells": 126, "mean_from_the_stack_with_no_layer": 0.259}, "r2SCAN": {"vacuum_step_hafnia_less_silica_eV": -1.838, "slab_gap_eV": 3.178, "highest_filled_state_shares": {"O": 0.95, "Si": 0.02, "Hf": 0.02, "Ga": 0.0, "Ti": 0.01}, "lowest_empty_state_shares": {"O": 0.19, "Si": 0.0, "Hf": 0.02, "Ga": 0.0, "Ti": 0.78}, "threshold_shift_V": 0.219, "largest_force_left_eV_per_angstrom": 0.117, "dopants": {"Ga": {"effective_coordination_number": 3.66, "oxygen_bond_angstrom": 1.818, "share_of_its_oxygens_on_Si": 0.5, "share_of_its_oxygens_on_Hf": 0.38}, "Ti": {"effective_coordination_number": 4.11, "oxygen_bond_angstrom": 1.852, "share_of_its_oxygens_on_Si": 0.36, "share_of_its_oxygens_on_Hf": 0.45}}, "Si_O_Si_bridges": 41, "oxygens_on_one_Si": 14, "O_O_bonds": 0}, "structure_from_the_learned_potentials": {"cell_angstrom": [10.5, 10.5, 29.0], "elements": "O O O O O O Si Si O Si Si O Si Si O O O Si O O O O O Si O Si O O O O O O Si O O Si Si Si O Si O O O O Si O O O Si O O Si Si Si O Si O O O Si O Si O O O Si O O O Si O O O Hf O Hf O O Hf O O O O O Hf Hf O O O O O O Hf O Hf O O O O Hf O O O O O O Hf Hf Hf Hf O O Hf O O O Hf Hf O O O Hf O O O Hf Hf Hf O Hf O O O Hf Hf O O Hf O O O O O Hf O Ga Ti O O Ti O O O Ti O Ti Ti O O O O O O Ti O O Ga", "tags": "01001011010111000000111110000110010111011001010100001110001000111111111121122112221212221211211211112221111212112222212221212222212112111211211111111111111111111111111", "positions_angstrom": [[6.141, 8.973, 7.431], [7.939, 4.848, 12.928], [9.391, 1.949, 9.191], [10.166, 5.298, 6.385], [0.697, 7.777, 10.098], [6.963, 2.756, 8.544], [8.354, 3.196, 9.279], [3.61, 9.776, 13.158], [1.742, 6.793, 5.613], [4.514, 8.767, 10.575], [8.683, 5.002, 6.991], [7.957, 2.12, 13.086], [8.627, 3.461, 12.36], [5.25, 0.174, 16.545], [5.403, 3.307, 6.586], [3.148, 7.397, 7.79], [1.824, 9.548, 8.114], [3.17, 6.574, 6.385], [3.683, 3.306, 8.564], [4.172, 9.455, 9.18], [5.98, 9.103, 11.199], [9.905, 0.189, 13.629], [9.019, 6.539, 11.138], [3.462, 3.3, 10.164], [4.447, 7.192, 10.299], [0.199, 6.823, 6.135], [8.494, 9.266, 6.707], [4.538, 7.1, 5.657], [6.724, 8.22, 5.136], [4.304, 2.292, 11.152], [5.375, 3.033, 13.559], [7.877, 6.436, 6.77], [0.592, 8.653, 8.701], [2.846, 3.495, 13.149], [10.077, 9.801, 9.184], [9.039, 0.416, 9.656], [0.136, 6.846, 11.334], [6.376, 8.848, 12.766], [7.638, 0.006, 8.945], [7.651, 6.155, 11.928], [6.522, 9.701, 16.433], [3.407, 5.007, 6.637], [8.854, 4.558, 8.564], [0.156, 7.461, 12.859], [5.357, 8.448, 6.074], [1.626, 5.922, 14.448], [4.016, 9.436, 6.416], [4.992, 8.98, 13.639], [8.147, 7.855, 5.925], [7.968, 3.675, 6.306], [6.979, 1.038, 6.598], [7.304, 10.127, 7.419], [4.116, 2.384, 12.764], [5.118, 5.763, 10.052], [7.373, 10.026, 13.236], [4.506, 4.257, 7.552], [0.11, 7.644, 7.537], [5.345, 5.358, 8.466], [7.082, 7.376, 12.859], [3.329, 9.028, 7.864], [9.567, 7.525, 5.157], [6.842, 2.643, 6.934], [8.136, 3.461, 10.833], [1.65, 1.169, 15.071], [3.408, 9.293, 11.618], [8.562, 0.54, 12.834], [1.922, 3.011, 10.475], [4.041, 4.741, 10.673], [6.536, 5.75, 10.826], [0.346, 6.991, 14.415], [8.844, 0.438, 11.251], [3.892, 0.877, 13.268], [10.344, 3.578, 23.862], [3.107, 8.869, 17.861], [1.276, 7.905, 18.027], [10.342, 10.268, 22.337], [5.092, 9.15, 22.05], [6.814, 5.272, 20.025], [5.043, 6.76, 19.726], [5.092, 6.428, 21.85], [5.093, 3.898, 22.04], [6.84, 3.578, 23.86], [6.818, 2.607, 20.016], [8.592, 9.153, 22.044], [5.022, 1.497, 19.813], [6.842, 5.016, 22.331], [10.345, 6.384, 23.802], [10.34, 1.134, 23.814], [1.52, 5.161, 18.312], [1.591, 9.148, 22.045], [10.183, 5.26, 20.115], [3.43, 5.28, 20.134], [1.591, 7.676, 23.434], [6.828, 7.795, 19.951], [3.291, 4.018, 18.5], [8.593, 3.903, 22.048], [2.244, 9.415, 13.88], [3.246, 7.778, 19.701], [10.272, 0.019, 16.519], [6.895, 9.301, 18.43], [5.1, 1.177, 21.853], [8.592, 6.43, 21.848], [3.339, 8.824, 23.864], [6.888, 0.026, 20.199], [3.422, 0.118, 20.238], [10.312, 0.014, 20.138], [6.787, 3.966, 18.46], [1.592, 2.429, 23.439], [8.586, 6.74, 19.688], [5.092, 7.677, 23.437], [1.689, 10.349, 18.316], [1.737, 2.597, 18.116], [10.344, 5.014, 22.331], [3.343, 6.381, 23.806], [1.597, 6.425, 21.848], [10.34, 8.825, 23.861], [3.342, 10.262, 22.336], [10.342, 9.317, 18.407], [6.841, 6.384, 23.805], [6.842, 8.826, 23.863], [8.593, 1.183, 21.853], [1.701, 1.242, 19.752], [1.594, 3.896, 22.044], [8.616, 5.388, 17.932], [3.343, 3.575, 23.861], [3.343, 5.014, 22.331], [8.591, 7.68, 23.433], [5.094, 2.43, 23.435], [3.345, 1.133, 23.805], [8.533, 1.46, 19.841], [1.588, 1.176, 21.856], [10.291, 7.821, 20.005], [6.864, 6.862, 16.083], [6.842, 10.268, 22.338], [10.374, 3.925, 18.475], [8.519, 0.268, 18.21], [3.355, 7.384, 16.492], [8.593, 2.43, 23.44], [5.408, 1.624, 15.808], [3.292, 2.63, 20.002], [6.847, 1.136, 23.813], [2.842, 3.843, 16.164], [10.296, 2.999, 16.526], [1.483, 6.684, 19.685], [7.966, 1.505, 15.469], [1.232, 3.862, 11.884], [3.031, 4.813, 14.623], [8.48, 2.797, 18.184], [7.067, 4.077, 16.064], [4.955, 6.69, 16.463], [5.327, 0.356, 18.207], [5.056, 2.989, 18.248], [9.574, 6.112, 15.043], [0.757, 10.117, 14.73], [10.385, 2.518, 19.873], [9.147, 1.438, 16.723], [6.577, 2.629, 14.917], [8.605, 8.172, 18.149], [5.173, 8.098, 18.09], [4.993, 5.496, 17.975], [4.571, 5.62, 14.966], [10.192, 3.318, 12.63], [0.415, 8.319, 15.308], [8.141, 5.693, 16.064], [3.784, 10.069, 16.369], [1.066, 5.556, 11.355], [1.578, 2.459, 16.239]]}, "structure_after_r2SCAN": {"cell_angstrom": [10.5, 10.5, 29.0], "elements": "O O O O O O Si Si O Si Si O Si Si O O O Si O O O O O Si O Si O O O O O O Si O O Si Si Si O Si O O O O Si O O O Si O O Si Si Si O Si O O O Si O Si O O O Si O O O Si O O O Hf O Hf O O Hf O O O O O Hf Hf O O O O O O Hf O Hf O O O O Hf O O O O O O Hf Hf Hf Hf O O Hf O O O Hf Hf O O O Hf O O O Hf Hf Hf O Hf O O O Hf Hf O O Hf O O O O O Hf O Ga Ti O O Ti O O O Ti O Ti Ti O O O O O O Ti O O Ga", "tags": "01001011010111000000111110000110010111011001010100001110001000111111111121122112221212221211211211112221111212112222212221212222212112111211211111111111111111111111111", "positions_angstrom": [[6.141, 8.973, 7.431], [7.959, 4.883, 12.908], [9.391, 1.949, 9.191], [10.166, 5.298, 6.385], [0.715, 7.793, 10.102], [6.963, 2.756, 8.544], [8.354, 3.193, 9.274], [3.616, 9.751, 13.139], [1.742, 6.793, 5.613], [4.526, 8.765, 10.564], [8.683, 5.002, 6.991], [7.985, 2.143, 13.088], [8.635, 3.491, 12.346], [5.278, 0.039, 16.441], [5.403, 3.307, 6.586], [3.148, 7.397, 7.79], [1.824, 9.548, 8.114], [3.17, 6.574, 6.385], [3.683, 3.306, 8.564], [4.172, 9.455, 9.18], [5.986, 9.132, 11.183], [9.924, 0.198, 13.606], [9.036, 6.565, 11.115], [3.461, 3.303, 10.156], [4.46, 7.187, 10.306], [0.199, 6.823, 6.135], [8.494, 9.266, 6.707], [4.538, 7.1, 5.657], [6.724, 8.22, 5.136], [4.273, 2.259, 11.128], [5.382, 2.98, 13.513], [7.877, 6.436, 6.77], [0.592, 8.653, 8.701], [2.843, 3.47, 13.125], [10.077, 9.801, 9.184], [9.041, 0.417, 9.646], [0.146, 6.868, 11.329], [6.394, 8.878, 12.743], [7.638, 0.006, 8.945], [7.67, 6.188, 11.905], [6.538, 9.552, 16.333], [3.407, 5.007, 6.637], [8.854, 4.558, 8.564], [0.146, 7.484, 12.857], [5.357, 8.448, 6.074], [1.626, 5.915, 14.412], [4.016, 9.436, 6.416], [5.013, 8.991, 13.623], [8.147, 7.855, 5.925], [7.968, 3.675, 6.306], [6.979, 1.038, 6.598], [7.304, 10.127, 7.419], [4.099, 2.355, 12.737], [5.136, 5.763, 10.051], [7.373, 10.067, 13.222], [4.506, 4.257, 7.552], [0.11, 7.644, 7.537], [5.345, 5.358, 8.466], [7.11, 7.414, 12.832], [3.329, 9.028, 7.864], [9.567, 7.525, 5.157], [6.842, 2.643, 6.934], [8.129, 3.457, 10.829], [1.688, 1.107, 15.01], [3.416, 9.282, 11.603], [8.579, 0.56, 12.82], [1.909, 3.05, 10.446], [4.077, 4.724, 10.686], [6.56, 5.768, 10.81], [0.346, 6.974, 14.396], [8.858, 0.448, 11.243], [3.858, 0.856, 13.251], [10.348, 3.428, 23.763], [3.131, 8.758, 17.817], [1.304, 7.786, 17.962], [10.346, 10.119, 22.237], [5.096, 9.0, 21.95], [6.822, 5.135, 19.937], [5.066, 6.627, 19.638], [5.096, 6.278, 21.751], [5.097, 3.749, 21.941], [6.844, 3.429, 23.76], [6.819, 2.472, 19.919], [8.596, 9.004, 21.945], [5.03, 1.368, 19.71], [6.846, 4.867, 22.231], [10.349, 6.235, 23.703], [10.344, 0.985, 23.714], [1.523, 5.039, 18.242], [1.595, 8.999, 21.946], [10.187, 5.122, 20.033], [3.452, 5.14, 20.04], [1.595, 7.526, 23.334], [6.848, 7.663, 19.859], [3.304, 3.897, 18.407], [8.597, 3.754, 21.948], [2.263, 9.335, 13.858], [3.265, 7.639, 19.633], [10.306, -0.035, 16.457], [6.92, 9.172, 18.333], [5.104, 1.028, 21.753], [8.596, 6.281, 21.748], [3.343, 8.675, 23.765], [6.904, -0.115, 20.105], [3.44, -0.03, 20.123], [10.316, -0.128, 20.035], [6.788, 3.834, 18.374], [1.596, 2.28, 23.339], [8.604, 6.617, 19.599], [5.096, 7.528, 23.337], [1.705, 10.237, 18.219], [1.738, 2.488, 18.016], [10.348, 4.865, 22.231], [3.347, 6.232, 23.706], [1.601, 6.276, 21.748], [10.344, 8.676, 23.762], [3.346, 10.113, 22.236], [10.364, 9.189, 18.298], [6.845, 6.235, 23.706], [6.846, 8.677, 23.763], [8.597, 1.034, 21.754], [1.707, 1.118, 19.65], [1.598, 3.747, 21.944], [8.632, 5.262, 17.855], [3.347, 3.426, 23.762], [3.347, 4.865, 22.232], [8.595, 7.531, 23.333], [5.098, 2.281, 23.336], [3.349, 0.984, 23.706], [8.54, 1.323, 19.744], [1.592, 1.027, 21.756], [10.306, 7.687, 19.922], [6.895, 6.734, 16.059], [6.846, 10.119, 22.238], [10.376, 3.809, 18.396], [8.527, 0.153, 18.104], [3.359, 7.234, 16.475], [8.597, 2.281, 23.34], [5.411, 1.494, 15.709], [3.292, 2.492, 19.901], [6.851, 0.986, 23.714], [2.844, 3.798, 16.092], [10.287, 2.933, 16.418], [1.499, 6.556, 19.602], [7.95, 1.358, 15.406], [1.236, 3.884, 11.867], [3.027, 4.796, 14.569], [8.496, 2.681, 18.108], [7.085, 3.946, 15.996], [4.973, 6.58, 16.392], [5.383, 0.248, 18.099], [5.06, 2.86, 18.157], [9.584, 6.068, 14.989], [0.781, 10.067, 14.682], [10.397, 2.38, 19.772], [9.156, 1.353, 16.642], [6.592, 2.518, 14.843], [8.633, 8.05, 18.066], [5.19, 7.981, 18.023], [5.02, 5.366, 17.889], [4.599, 5.563, 14.866], [10.197, 3.345, 12.618], [0.421, 8.283, 15.324], [8.165, 5.569, 15.997], [3.811, 9.926, 16.303], [1.079, 5.582, 11.369], [1.57, 2.42, 16.142]]}, "run_times": ["melt and quench of 2 cells with the learned potential PET-MAD, 64 runs (167 atoms): 2,525 to 5,817 s each on 4 vCPUs (AMD EPYC, Intel Xeon).", "r²SCAN relaxation, 128 runs (167 atoms): 104 to 1,191 s each on 16 vCPUs (AMD EPYC, Intel Xeon).", "HSE06 single point, 4 runs (167 atoms): 773 to 1,158 s each on 16 vCPUs (Intel Xeon)."]}